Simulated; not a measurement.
{"formula": "Tl2TiCl5F", "space_group": "I4mm", "property": "band gap", "method": {"name": "HSE06, without phonons or spin–orbit coupling, but for the values that name the coupling", "program": "dft", "known_error": "We have no test on such crystals, and in our tests on other compounds of early transition metals HSE06 was usually wider than the measured gap, mostly an edge of absorption, by 0.4 to 1.0 eV."}, "notes": ["The change that spin–orbit coupling makes to the gap is from HSE06 made self-consistent with it.", "In our tests on five halides of Tl or Pb, HSE06's gap with the coupling was 0.4 to 1.0 eV narrower than the measured one.", "Coordinates of k are in the reciprocal axes of the conventional cell."], "values": {"band_gap_eV": 2.77, "gap_type": "indirect", "valence_top_at": "zone-boundary point k = (0, 0, 1)", "conduction_bottom_at": "Γ", "least_direct_gap_eV": 3.03, "least_direct_gap_at": "zone-boundary point k = (0, 0, 1)", "band_gap_with_spin_orbit_eV": 2.76, "least_direct_gap_with_spin_orbit_eV": 3.03}, "structure": {"cell": {"a": 6.895, "c": 9.313}, "sites": [["Tl", "4b", 0, 0.5, 0], ["Ti", "2a", 0, 0, 0.2442], ["Cl", "2a", 0, 0, 0.4963], ["Cl", "8c", 0.2416, 0.2416, 0.2488], ["F", "2a", 0, 0, 0.0496]], "relaxed_in": "r²SCAN+rVV10", "starting_structure": "a calculated one from the Alexandria database"}, "ground_state": {"method": "r²SCAN+rVV10", "program": "dft", "energy_above_hull_meV_per_atom": 14, "band_gap_eV": 1.98, "band_gap_with_spin_orbit_eV": 1.96, "magnetic_order": "none"}, "run_times": {"this_property": ["HSE06 single point with band energies (9 atoms, 75 k-points, bands at 4 k-points): 15 s on 16 vCPUs (AMD EPYC).", "HSE06 single point (9 atoms, 16 k-points): 8 s on 16 vCPUs (Intel Xeon).", "HSE06+SOC single point (9 atoms, 16 k-points): 43 s on 16 vCPUs (Intel Xeon).", "Together these used 18 vCPU-minutes."]}}